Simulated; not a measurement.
{"formula": "TiAs2O7", "space_group": "C2/c", "property": "electric field gradients and quadrupole couplings", "method": {"name": "r²SCAN", "program": "dft", "known_error": "In our tests on 74 crystals, 83 quadrupole couplings of various elements lay typically 10% from the measured ones, and within 25% four times in five, though small ones can be far off."}, "notes": ["The gradients are for atoms at rest. Vzz is the tensor's principal value of largest size. A coupling is the size of eQVzz/h, for the isotope's tabulated quadrupole moment Q (Stone, IAEA, INDC(NDS)-0833, 2021). A site's number counts its element's sites in the structure's order.", "The remaining notes are on the crystal's structure and ground state.", "In a wide-gap oxide of Ti, V, Nb, Ta, Mo or W, the gap in r²SCAN is typically 0 to 15% below the measured edge of absorption, by our tests."], "structure": {"cell": {"a": 6.903, "b": 7.972, "c": 9.46, "beta": 103.97}, "sites": [["Ti", "4a", 0, 0, 0], ["As", "8f", 0.1945, 0.3665, 0.1988], ["O", "4e", 0, 0.4716, 0.25], ["O", "8f", 0.1061, 0.1817, 0.13], ["O", "8f", 0.1296, 0.1607, 0.6466], ["O", "8f", 0.2407, 0.0084, 0.9227]], "relaxed_in": "r²SCAN", "starting_structure": "a measured one from the Crystallography Open Database"}, "values": {"sites": {"Ti": {"Vzz_1e21_V_per_m2": -1.54, "asymmetry": 0.79, "isotope": "49Ti", "quadrupole_coupling_size_MHz": 9.21, "highest_NQR_line_MHz": 1.84}, "As": {"Vzz_1e21_V_per_m2": 9.86, "asymmetry": 0.2, "Vzz_axis": "towards a neighbouring O", "isotope": "75As", "quadrupole_coupling_size_MHz": 74.1, "highest_NQR_line_MHz": 37.3}, "O1": {"Vzz_1e21_V_per_m2": 14.8, "asymmetry": 0.76, "isotope": "17O", "quadrupole_coupling_size_MHz": 9.15, "highest_NQR_line_MHz": 2.52}, "O2": {"Vzz_1e21_V_per_m2": 13.9, "asymmetry": 0.04, "isotope": "17O", "quadrupole_coupling_size_MHz": 8.61, "highest_NQR_line_MHz": 2.58}, "O3": {"Vzz_1e21_V_per_m2": 13.4, "asymmetry": 0.08, "isotope": "17O", "quadrupole_coupling_size_MHz": 8.3, "highest_NQR_line_MHz": 2.49}, "O4": {"Vzz_1e21_V_per_m2": 14.1, "asymmetry": 0.21, "isotope": "17O", "quadrupole_coupling_size_MHz": 8.71, "highest_NQR_line_MHz": 2.59}}}, "ground_state": {"method": "r²SCAN", "program": "dft", "energy_above_hull_meV_per_atom": 0, "magnetic_order": "none"}, "notes_on_the_results": {"notes": ["By Löwdin's projections, As's p orbital along the axis of Vzz holds 0.64 electrons, and the two across it 0.65 each on average. These counts move charge from anions to cations, so they compare only between sites with like neighbours, and to about 0.03 electron. So small an imbalance says little about the gradient."]}, "run_times": {"this_property": ["r²SCAN single point with electric field gradients (20 atoms, 144 k-points): 6 s on 16 vCPUs (AMD EPYC).", "r²SCAN single point (20 atoms, 144 k-points): 8 s on 16 vCPUs (AMD EPYC).", "Together these used 3.7 vCPU-minutes."]}}